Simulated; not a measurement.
{"formula": "K3Mn2S4", "space_group": "C2/c", "property": "orbital make-up of the electronic states", "method": {"name": "r²SCAN+rVV10, with Löwdin's projections of the states", "program": "our DFT code", "known_error": "In our tests on 61 crystals, our DFT code and VASP agreed within 0.05 eV on a centre and 1 point on a share nine times in ten, but another choice of orbitals often changes a share by 10 to 60% of itself, and typically moves a centre by 0.1 eV, or by 0.3 for an early metal's d and 0.7 for a metal's p."}, "notes": ["Our DFT code projects the states on free atoms' orbitals, made orthogonal by Löwdin's method, and our own script averages over energy, so counts and shares are approximate.", "A shell's centre is the mean energy of the middle 80% of its filled states, over all its element's atoms, and its marks are the means around their 10% and 90% points. Its count includes its share of the bonds, so a formally empty shell has one too.", "Energies are from the Fermi level, and states are counted down to −12 eV, or −17 for K 3p and S 3p. A shell may have gaps between its marks, so its centre is a mean and needn't be a level. Weight in a distant band can pull a mark far out, and the centre too.", "Densities of states are of both spins, and are converged to about 5%, except beside narrow peaks and in dips. Those at the Fermi level are averaged over about 0.1 eV, so beside a steep edge they take in its tail.", "The empty d shell of K isn't projected on, though those of Ca, Sr and Ba are. So the other atoms' figures take in part of that weight, and can read up to about a fifth higher than they would beside one of those three.", "The rest of the states lies in shells that aren't named, such as most elements' outer s, or in no orbital, as between the atoms. Most metals' empty p shells aren't projected on, so their neighbours' counts and shares take in part of that weight.", "The remaining notes are on the crystal's structure and ground state.", "r²SCAN+rVV10 can give a metal moments that are too large, or that the real one lacks, and can choose the wrong order."], "caution": "The crystal's structure or ground state is in some doubt; see the notes after the results.", "values": {"filled_shells": {"K 3p": {"electrons_per_atom": 6.0, "centre_eV": -13.59, "lower_mark_eV": -13.8, "upper_mark_eV": -13.2}, "Mn 3d": {"electrons_per_atom": 5.3, "centre_eV": -2.72, "lower_mark_eV": -4.0, "upper_mark_eV": -0.7}, "S 3p": {"electrons_per_atom": 5.1, "centre_eV": -2.4, "lower_mark_eV": -4.0, "upper_mark_eV": -0.8}}, "states_at_the_fermi_level_per_eV_per_atom": 0.18, "mean_states_per_eV_per_atom_in_ranges_from_the_fermi_level": {"−1.5 to 0 eV": 0.57, "−0.3 to 0 eV": 0.59, "0 to 0.3 eV": 0.13, "0 to 1.5 eV": 0.074}, "shares_at_the_fermi_level_percent": {"S 3p": 59, "Mn 3d": 35, "the rest": 5}, "states_at_the_fermi_level_per_eV_per_atom_of_its_element": {"Mn 3d": 0.28, "S 3p": 0.24}}, "structure": {"cell": {"a": 13.733, "b": 10.281, "c": 6.468, "beta": 90.81}, "sites": [["K", "4e", 0, 0.1001, 0.25], ["K", "8f", 0.1146, 0.3659, 0.525], ["Mn", "8f", 0.2106, 0.1254, 0.9303], ["S", "8f", 0.125, 0.3174, 0.0124], ["S", "8f", 0.1681, 0.071, 0.5907]], "relaxed_in": "r²SCAN+rVV10", "starting_structure": "a calculated one from the Alexandria database"}, "ground_state": {"method": "r²SCAN+rVV10", "program": "our DFT code", "energy_above_hull_meV_per_atom": 14, "magnetic_order": "antiferromagnetic"}, "notes_on_the_results": {"notes": ["Within 1.5 eV of the Fermi level the density of states, per eV and atom and averaged over about 0.1 eV, is highest (0.88) at −0.95 eV. Within 1.5 eV of the Fermi level it is lowest (0.000) at +1.40 eV.", "The remaining notes are on the crystal's structure and ground state.", "The ground state's bands, in r²SCAN+rVV10, touch or overlap only slightly, and that functional can close a real gap."]}, "run_times": {"this_property": ["Our DFT code, r²SCAN+rVV10 single point with density of states (18 atoms, 150 k-points, 640-point k-mesh for the density of states, spin-polarised): 7.5 min on 16 vCPUs (Intel Xeon)."]}}